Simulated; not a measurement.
{"formula": "Mg3TaRh4", "space_group": "Pmmm", "property": "orbital make-up of the electronic states", "method": {"name": "r²SCAN, with Löwdin's projections of the states", "program": "our DFT code", "known_error": "In our tests on 61 crystals, our DFT code and VASP agreed within 0.05 eV on a centre and 1 point on a share nine times in ten, but another choice of orbitals often changes a share by 10 to 60% of itself, and typically moves a centre by 0.1 eV, or by 0.3 for an early metal's d and 0.7 for a metal's p."}, "notes": ["Our DFT code projects the states on free atoms' orbitals, made orthogonal by Löwdin's method, and our own script averages over energy, so counts and shares are approximate.", "A shell's centre is the mean energy of the middle 80% of its filled states, over all its element's atoms, and its marks are the means around their 10% and 90% points. Its count includes its share of the bonds, so a formally empty shell has one too.", "Energies are from the Fermi level, and states are counted down to −12 eV, or −17 for Ta 5d. A shell may have gaps between its marks, so its centre is a mean and needn't be a level. Weight in a distant band can pull a mark far out, and the centre too.", "Densities of states are of both spins, and are converged to about 5%, except beside narrow peaks and in dips. Those at the Fermi level are averaged over about 0.1 eV, so beside a steep edge they take in its tail.", "The rest of the states lies in shells that aren't named, such as most elements' outer s, or in no orbital, as between the atoms. Most metals' empty p shells aren't projected on, so their neighbours' counts and shares take in part of that weight.", "These states are calculated without spin–orbit coupling, which would split Ta 5d."], "structure": {"cell": {"a": 3.172, "b": 4.398, "c": 8.669}, "sites": [["Mg", "1a", 0, 0, 0], ["Mg", "2r", 0, 0.5, 0.2425], ["Ta", "1c", 0, 0, 0.5], ["Rh", "1f", 0.5, 0.5, 0], ["Rh", "1h", 0.5, 0.5, 0.5], ["Rh", "2s", 0.5, 0, 0.2646]], "relaxed_in": "r²SCAN", "starting_structure": "a calculated one from the Alexandria database"}, "values": {"filled_shells": {"Ta 5d": {"electrons_per_atom": 3.8, "centre_eV": -3.61, "lower_mark_eV": -5.1, "upper_mark_eV": -1.2}, "Rh 4d": {"electrons_per_atom": 8.6, "centre_eV": -2.53, "lower_mark_eV": -4.4, "upper_mark_eV": -1.1}}, "states_at_the_fermi_level_per_eV_per_atom": 0.34, "mean_states_per_eV_per_atom_in_ranges_from_the_fermi_level": {"−1.5 to 0 eV": 0.79, "−0.3 to 0 eV": 0.38, "0 to 0.3 eV": 0.29, "0 to 1.5 eV": 0.44}, "shares_at_the_fermi_level_percent": {"Rh 4d": 47, "Ta 5d": 18, "the rest": 35}, "states_at_the_fermi_level_per_eV_per_atom_of_its_element": {"Ta 5d": 0.49, "Rh 4d": 0.31}}, "ground_state": {"method": "r²SCAN", "program": "our DFT code", "energy_above_hull_meV_per_atom": 30, "magnetic_order": "none"}, "notes_on_the_results": {"notes": ["Within 1.5 eV of the Fermi level the density of states, per eV and atom and averaged over about 0.1 eV, is highest (1.93) at the lower end of that range. Within 1.5 eV of the Fermi level it is lowest (0.13) at +0.50 eV.", "The remaining notes are on the crystal's structure and ground state.", "The crystal lies 30 meV per atom above another structure of this formula, one built by analogy with a form of ThMg₃Rh₄, in space group R-3m."]}, "run_times": {"this_property": ["Our DFT code, r²SCAN single point with density of states (8 atoms, 352 k-points, 2,520-point k-mesh for the density of states): 18 s on 16 vCPUs (AMD EPYC)."]}}